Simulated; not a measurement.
{"formula": "Cu2HgSiSe4", "space_group": "I-42m", "property": "surface energy and band edges", "of": {"face": "(1 0 1)", "termination": "half a plane of Hg, with Se at 0.74 Å beneath it as cut"}, "method": {"name": "r²SCAN on a slab, with HSE06 for the band edges that are marked so", "program": "dft", "known_error": "In our tests on ten faces, ionisation energies were on average 0.4 eV off in HSE06 and 0.8 in r²SCAN, and up to 1.1 and 1.7 too low (MgO), and seven faces' affinities 0.3 and 0.4 eV off on average, and up to 0.9 and 1.2; the surface energy is untested."}, "notes": ["The cut leaves half of one plane on each side, and a face that ends in a whole plane can have very different values.", "The cut breaks 5.6 Cu–Se (2.41 Å) and 5.6 Hg–Se (2.69 Å) bonds per nm², for the two new faces together.", "The slab is bare and stoichiometric. A learned potential (PET-OMat) chose its cut and starting positions, from which r²SCAN relaxed it, with its middle held. A reconstruction may have been missed.", "The values leave out spin–orbit coupling.", "The remaining notes are on the crystal's structure and ground state.", "r²SCAN puts Cu's and Ag's filled d levels too high, so such a compound's gap is typically 0.6 to 1.1 eV too narrow, and can close."], "caution": "Some of these results are doubtful; see the notes after them.", "values": {"surface_energy_J_per_m2": 0.41, "ionisation_energy_eV": 4.85, "electron_affinity_eV": 4.63, "ionisation_energy_hse06_eV": 5.36, "electron_affinity_hse06_eV": 4.43, "gap_at_face_eV": 0.23, "tensile_surface_stress_averaged_over_directions_N_per_m": -0.3, "outer_atoms_move_out_from_slab_middle_A": {"Hg": -1.08}}, "structure": {"cell": {"a": 5.754, "c": 10.88}, "sites": [["Cu", "4d", 0, 0.5, 0.25], ["Hg", "2a", 0, 0, 0], ["Si", "2b", 0, 0, 0.5], ["Se", "8i", 0.2211, 0.2211, 0.3674]], "relaxed_in": "r²SCAN", "starting_structure": "a calculated one from the Alexandria database", "slab": {"atoms": 64, "thickness_A": 20.3, "surface_cell": {"a": 5.75, "b": 12.31, "gamma": 90.0}}}, "ground_state": {"method": "r²SCAN", "program": "dft", "energy_above_hull_meV_per_atom": 0, "magnetic_order": "none"}, "notes_on_the_results": {"notes": ["Relaxing moves Hg atoms by up to 1.2 Å, so the values are of a face that has rearranged, and may no longer end as it was cut.", "Another cut of this face gives 0.37 J/m², as the mean of its two sides.", "Another cut of this face, which the learned potential puts about as low or lower, wasn't calculated to the end or failed a check."]}, "run_times": {"this_property": ["The learned potential PET-OMat, first guess at the structure, which DFT may not use (8 atoms): 9 s on 4 vCPUs (AMD EPYC).", "The learned potential PET-OMat, screening and relaxations of candidate slabs, 3 runs (at most 128 atoms): from 52 s (1 face) to 6.5 min (13 faces) on 16 vCPUs (AMD EPYC), summing to 8.3 min.", "r²SCAN relaxation in a fixed cell, 8 runs (cell with vacuum): from 25 s (32 atoms, 16 k-points, 2 steps) to 2.4 min (64 atoms, 12 k-points, 6 steps) on 16 vCPUs (AMD EPYC), summing to 10 min.", "r²SCAN single point, 10 runs: from 21 s (8 atoms, 175 k-points) to 2.9 min (8 atoms, 1,120 k-points) on 4 vCPUs (AMD EPYC), summing to 11 min.", "r²SCAN single point, 20 runs: from 21 s (32 atoms, 25 k-points, cell with vacuum) to 5.0 min (96 atoms, 28 k-points, cell with vacuum) on 16 vCPUs (AMD EPYC), summing to 30 min.", "r²SCAN single point with band energies, 4 runs (cell with vacuum): from 42 s (32 atoms, 25 k-points, bands at 28 k-points) to 3.0 min (64 atoms, 15 k-points, bands at 17 k-points) on 16 vCPUs (AMD EPYC), summing to 7.9 min.", "r²SCAN single point with band energies, 2 runs (8 atoms, bands at 1 k-point): 6 s (75 k-points) and 9 s (5×5×5 k-mesh) on 4 vCPUs (AMD EPYC).", "HSE06 single point with band energies, 2 runs (8 atoms, 75 k-points): 19 s (bands at 1 k-point) and 25 s (bands at 3 k-points) on 16 vCPUs (AMD EPYC).", "HSE06 single point, 5 runs: from 14 s (8 atoms, 75 k-points) to 4.5 min (48 atoms, 6 k-points, cell with vacuum) on 16 vCPUs (AMD EPYC), summing to 10 min.", "Together these used 19 vCPU-hours.", "These runs were for 6 cuts of its faces together."]}}